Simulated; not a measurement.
{"formula": "WAs2", "space_group": "Cmc2_1", "property": "band gap", "method": {"name": "HSE06, without phonons or spin–orbit coupling, but for the values that name the coupling", "program": "dft", "known_error": "In our tests HSE06 closed several narrow gaps, of up to 0.3 eV, and an optical one of 0.75 eV. A zero can also be false where the real crystal has a lower symmetry."}, "caution": "The crystal's structure or ground state is in some doubt; see the notes after the results.", "values": {"band_gap_eV": 0.0, "band_gap_with_spin_orbit_eV": 0.0}, "structure": {"cell": {"a": 3.295, "b": 11.732, "c": 5.308}, "sites": [["W", "4a", 0, 0.0944, 0], ["As", "4a", 0, 0.2962, 0.209], ["As", "4a", 0, 0.4339, 0.8748]], "relaxed_in": "r²SCAN", "starting_structure": "a calculated one from the Alexandria database"}, "ground_state": {"method": "r²SCAN", "program": "dft", "energy_above_hull_meV_per_atom": 68, "band_gap_eV": 0.0, "band_gap_with_spin_orbit_eV": 0.0, "magnetic_order": "none"}, "notes_on_the_results": {"notes": ["The valence and conduction bands overlap, by at least 0.45 eV.", "When HSE06 is made self-consistent with spin–orbit coupling, any gap is still under 0.05 eV.", "The remaining notes are on the crystal's structure and ground state.", "Another structure of this formula, one from the Materials Project in space group C2/m, lies 51 meV per atom below the crystal."]}, "run_times": {"this_property": ["HSE06 single point with band energies (6 atoms, 162 k-points, bands at 7 k-points): 24 s on 16 vCPUs (Intel Xeon).", "HSE06+SOC single point with band energies (6 atoms, 162 k-points, bands at 4 k-points): 3.9 min on 16 vCPUs (AMD EPYC).", "Together these used 68 vCPU-minutes."]}}